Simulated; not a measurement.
{"formula": "Tl2Cu3NpF12", "space_group": "R-3m", "property": "relaxed structure and formation energy", "method": {"name": "r²SCAN+U+rVV10 (U = 3 eV on Cu)", "program": "dft", "known_error": "On oxides, oxysalts and halides of mono- and divalent Cu in our tests, each left out of the fit of its elements' energies, it missed measured formation enthalpies by 0.02 eV per atom on average."}, "notes": ["A learned potential took the relaxation's first steps, and DFT finished it. No distortion of lower symmetry was looked for, except any that an order of spins or orbitals brings, so the crystal may be unstable against one.", "The values with spin–orbit coupling rest on a further run, with no atom moved and the spins started along c. All the others leave it out. With Pa to Cm we haven't tested the coupling's effect on the formation energy against measurement, and it can differ much between functionals and between programs.", "The hull is built from a list of measured and predicted phases of these elements, in the same method. Most of those were relaxed by a learned potential and then loosely by DFT, which in a few left the potential's cell as it was.", "The energies of the metals with a U, and of O₂, F₂ and Cl₂, each have a shift that is fitted to measured formation enthalpies.", "A label such as F1 counts that element's sites, in the structure's order.", "The formation energy is relative to hcp Tl, Cu's fitted energy, α-Np and F₂'s fitted energy.", "Our list of phases has no other structure of this formula, so none was compared.", "A partly filled 5f shell has several states in r²SCAN, and a calculation can end in one that is up to 0.1 eV per atom above the lowest, with another gap and another ranking of the magnetic orders.", "The moments on neptunium are the spins alone, without the orbital moment, which opposes the spin and is usually as large or larger. The real moments on neptunium, and their order, may be quite different, or they may vanish.", "Neptunium has no stable isotope, so this crystal is radioactive.", "With spin–orbit coupling a gap in r²SCAN+U+rVV10 is usually too narrow, so it needn't be nearer the real one than the gap without.", "r²SCAN+U+rVV10 can choose the wrong magnetic order, or give one to a crystal that really has none.", "Where Cu is beyond divalent, the gap and the moments can be false: r²SCAN with a U gave both to LaCuO₃, whose films are paramagnetic metals (Wang et al., arXiv:2504.07369, 2025)."], "caution": "Some of these results are doubtful; see the notes after them.", "structure": {"cell": {"a": 7.134, "c": 20.441}, "sites": [["Tl", "6c", 0, 0, 0.4123], ["Cu", "9d", 0.5, 0, 0.5], ["Np", "3a", 0, 0, 0], ["F", "18h", 0.1332, 0.8668, 0.1772], ["F", "18h", 0.147, 0.853, 0.9424]], "relaxed_in": "r²SCAN+U+rVV10 (U = 3 eV on Cu)", "before_relaxation": {"source": "a calculated one from the Alexandria database", "space_group": "R-3m", "cell": {"a": 7.21, "c": 22.088}, "sites": [["Tl", "6c", 0, 0, 0.4187], ["Cu", "9d", 0.5, 0, 0.5], ["Np", "3a", 0, 0, 0], ["F", "18h", 0.1348, 0.8652, 0.1842], ["F", "18h", 0.138, 0.862, 0.9452]]}}, "values": {"formation_energy_eV_per_atom": -2.422, "energy_above_hull_meV_per_atom": 84, "band_gap_eV": 1.15, "gap_is_direct": true, "least_direct_gap_eV": 1.15, "density_g_per_cm3": 5.89, "volume_Å3_per_atom": 16.68, "magnetic_order": "ferrimagnetic", "kind_of_order_is_decided_in_this_method": false, "net_moment_μB_per_formula_unit": 2.0, "formation_energy_with_spin_orbit_eV_per_atom": -2.398, "band_gap_with_spin_orbit_eV": 0.91, "dimensions_of_bonding": 3, "is_polar": false, "nearest_neighbours_Å": {"Cu–F": 1.9, "Np–F": 2.16, "Tl–F": 2.93}, "neighbours": {"Tl": "6 F (3 at 2.93 and 3 at 3.18 Å) [9 more F at 3.60 to 3.62 Å]", "Cu": "6 F (4 at 1.90 and 2 at 2.24 Å) [CuF₆ octahedron, uneven bonds, angles 83 to 97°]", "Np": "6 F at 2.16 Å [NpF₆ octahedron, angles 87 to 93°]", "F1": "2 Cu at 1.90 Å (140° apart) and 2 Tl at 2.93 and 3.18 Å", "F2": "1 Np at 2.16 Å and 1 Cu at 2.24 Å"}, "shortest_distances_of_other_pairs_Å": {"Cu–Cu": 3.57, "Tl–Tl": 3.59, "Cu–Np": 3.98, "Tl–Cu": 3.99}, "lowest_mixture_of_other_formulas": [{"formula": "TlNpF5", "space_group": "P2_1/c", "share_of_atoms": 0.389, "formation_energy_eV_per_atom": -3.445, "structure_is_by_analogy": true}, {"formula": "CuF2", "space_group": "P2_1/c", "share_of_atoms": 0.333, "formation_energy_eV_per_atom": -1.88, "structure_is_from": "the Materials Project"}, {"formula": "TlCuF3", "space_group": "I4/mcm", "share_of_atoms": 0.278, "formation_energy_eV_per_atom": -1.939, "structure_is_from": "our own calculations"}], "energy_above_that_mixture_meV_per_atom": 84}, "notes_on_the_results": {"notes": ["Through its 6 F, Tl shares a face with 1 Tl, and edges with 6 Cu. Through its 6 F, Cu shares edges with 4 Tl, and corners with 4 Cu (Cu–F–Cu 140°) and 2 Np. Through its 6 F, Np shares corners with 6 Cu.", "The crystal's strongest bonds, judged by their lengths, formed layers before its relaxation, and now form a three-dimensional network. A bond that joins them, Cu–F, has shortened from 2.50 to 2.24 Å.", "The magnetic order is undecided, since the lowest states are too close to rank with confidence.", "In its magnetic order, a distortion shifts atoms by up to 0.02 Å, which is averaged out in the structure that is given.", "Occupations of the d shells' natural orbitals, out of 1 for each spin, with U = 3 eV on Cu: Cu, majority 1.00 × 2, 0.99 × 3 and minority 1.00 × 2, 0.99 × 2, 0.21.", "The electrons with a U may settle in several states, and this is the lowest that a search found in this cell.", "The band gap is direct, at Γ. Both edges of the gap belong to the majority spin. The valence bands are as high at the zone-boundary point k = (0, 0, 1.5), to within 0.01 eV. r²SCAN puts the filled 5f levels of neptunium too high and the empty ones too low, so the real gap may be much wider than r²SCAN's, as it was by 1.5 to 2 eV in our tests of three dioxides. Here k is in the reciprocal axes of the conventional cell."]}, "run_times": {"relaxation_and_ground_state": ["The learned potential PET-OMat, first guess at the structure, which DFT may not use (18 atoms): 12 s on 4 vCPUs (Intel Xeon).", "r²SCAN+U+rVV10 single point, 9 runs (18 atoms): from 45 s (25 k-points, light settings) to 2.9 min (25 k-points, spin-polarised, light settings) on 4 vCPUs (Intel Xeon), summing to 14 min.", "r²SCAN+U+rVV10 single point, 12 runs (spin-polarised, light settings): from 12 s (18 atoms, 4×4×4 k-mesh) to 86 s (36 atoms, 16 k-points) on 16 vCPUs, summing to 9.0 min.", "r²SCAN+U+rVV10 search for the lowest filling of the orbitals (18 atoms, 2×2×2 k-mesh, spin-polarised, light settings): 17 min on 4 vCPUs (Intel Xeon).", "r²SCAN+U+rVV10 search for the lowest filling of the orbitals (18 atoms, 8 k-points, spin-polarised, light settings): 60 s on 16 vCPUs (Intel Xeon).", "r²SCAN+U+rVV10 relaxation, 4 runs (18 atoms, spin-polarised): from 97 s (162 k-points, 2 steps) to 5.3 min (162 k-points, 6 steps) on 16 vCPUs (Intel Xeon), summing to 17 min.", "r²SCAN+U+rVV10 relaxation (18 atoms, 162 k-points, spin-polarised, 6 steps): 11 min on 32 vCPUs (Intel Xeon).", "r²SCAN+U+rVV10 single point with band energies, 3 runs (18 atoms, spin-polarised): from 53 s (24 k-points, bands at 16 k-points) to 1.8 min (162 k-points, bands at 21 k-points) on 16 vCPUs (Intel Xeon), summing to 4.1 min.", "r²SCAN+U+rVV10+SOC single point with band energies, 2 runs (18 atoms, 24 k-points): 2.4 min (bands at 16 k-points) and 15 min (with a search for the band edges over many further k-points) on 16 vCPUs (Intel Xeon).", "Together these used 21 vCPU-hours."]}}